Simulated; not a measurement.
{"formula": "Nb4CoPt3", "space_group": "Pmm2", "property": "Bader charges", "method": {"name": "r²SCAN, with Bader's analysis of the density", "program": "our DFT code", "known_error": "In our tests on over 100 crystals, our DFT code's and VASP's mean charges of an element differed by 0.01 e in the median, and by about 0.3 e at most, in perchlorates, where our DFT code's match a calculation with all the electrons."}, "notes": ["Sites are numbered by element in the order of the structure's list, and are given only where an element's atoms differ by 0.05 e or more.", "A Bader charge is not an oxidation state: in a salt it's usually smaller, and in an alloy it also counts how the atoms share the space.", "Our own script averages the atoms' charges, and gives any maximum of the density on a bond between two like atoms of a non-metal or metalloid to those atoms.", "Electrons between the atoms, as in an electride, count as an atom's unless the density has a maximum there.", "The values leave out spin–orbit coupling.", "The remaining notes are on the crystal's structure and ground state.", "r²SCAN puts the magnetic metals Cr, Fe and Co too low in energy beside many of their compounds, so one that has been made can seem unstable, most of all where that element is among its competing phases.", "r²SCAN can give a metal moments that are too large, or that the real one lacks, and can choose the wrong order."], "values": {"mean_charges_e": {"Nb": 1.09, "Co": -0.6, "Pt": -1.25}, "charges_of_unlike_sites_e": {"Nb1": 1.07, "Nb2": 1.11, "Nb3": 0.98, "Nb4": 1.2, "Pt1": -1.16, "Pt2": -1.42, "Pt3": -1.18}, "mean_basin_volumes_Å3": {"Nb": 13.6, "Co": 14.4, "Pt": 19.4}}, "structure": {"cell": {"a": 2.781, "b": 4.608, "c": 9.909}, "sites": [["Nb", "1a", 0, 0, 0], ["Nb", "1a", 0, 0, 0.4819], ["Nb", "1b", 0, 0.5, 0.1803], ["Nb", "1b", 0, 0.5, 0.6703], ["Co", "1c", 0.5, 0, 0.2347], ["Pt", "1c", 0.5, 0, 0.7438], ["Pt", "1d", 0.5, 0.5, 0.4155], ["Pt", "1d", 0.5, 0.5, 0.9193]], "relaxed_in": "r²SCAN", "starting_structure": "a calculated one from the Materials Project"}, "ground_state": {"method": "r²SCAN", "program": "our DFT code", "energy_above_hull_meV_per_atom": 63, "magnetic_order": "antiferromagnetic"}, "run_times": {"this_property": ["Our DFT code, r²SCAN single point with Bader charges (32 atoms, 192 k-points, spin-polarised): 4.7 min on 16 vCPUs (AMD EPYC)."]}}